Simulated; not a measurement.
{"formula": "AuAs2", "space_group": "C2/c", "property": "band gap", "method": {"name": "HSE06, without phonons or spin–orbit coupling, but for the values that name the coupling", "program": "dft", "known_error": "In our tests HSE06 closed several narrow gaps, of up to 0.3 eV, and an optical one of 0.75 eV. A zero can also be false where the real crystal has a lower symmetry."}, "structure": {"cell": {"a": 7.294, "b": 6.533, "c": 6.556, "beta": 122.91}, "sites": [["Au", "4c", 0.25, 0.25, 0], ["As", "8f", 0.1979, 0.1185, 0.3389]], "relaxed_in": "r²SCAN", "starting_structure": "a calculated one, made by putting other elements into a structure from the Materials Project or the Crystallography Open Database and relaxing it with the learned potential PET-OMat"}, "values": {"band_gap_eV": 0.0, "band_gap_with_spin_orbit_eV": 0.0}, "ground_state": {"method": "r²SCAN", "program": "dft", "energy_above_hull_meV_per_atom": 5, "band_gap_eV": 0.0, "band_gap_with_spin_orbit_eV": 0.0, "magnetic_order": "none"}, "notes_on_the_results": {"notes": ["When HSE06 is made self-consistent with spin–orbit coupling, there is still no gap."]}, "run_times": {"this_property": ["HSE06 single point with band energies (6 atoms, 128 k-points, bands at 4 k-points): 25 s on 16 vCPUs (AMD EPYC).", "r²SCAN+SOC single point with band energies (6 atoms, 200 k-points, with a search for the band edges over many further k-points): 20 s on 16 vCPUs (AMD EPYC).", "HSE06+SOC single point with band energies (6 atoms, 128 k-points, bands at 1 k-point): 2.5 min on 16 vCPUs (AMD EPYC).", "Together these used 51 vCPU-minutes."]}}